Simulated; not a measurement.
{"formula": "Ba3Ti2VO9", "space_group": "C2/m", "property": "band gap", "method": {"name": "HSE06, without phonons or spin–orbit coupling", "program": "dft", "known_error": "In our tests on seven magnetic oxides of Ti or V, HSE06's gap was 0.9 to 2.2 eV wider than the measured one."}, "notes": ["Whether the gap is direct is judged in the zone of the magnetic cell, which is twice as large as the crystal's primitive cell and folds its bands.", "HSE06 can hold up moments and open a false gap in a compound that is really a metal, as many with one d electron or a mixed valence are.", "The remaining notes are on the crystal's structure and ground state.", "r²SCAN+U can choose the wrong magnetic order, or give one to a crystal that really has none.", "A U can give moments to a compound with one d electron that really has none, as it does the metal SrVO₃, and VO₂, whose ions really pair.", "With a U, an order of the d orbitals can distort a crystal far more than it really does."], "caution": "The crystal's structure or ground state is in some doubt; see the notes after the results.", "structure": {"cell": {"a": 9.744, "b": 5.663, "c": 6.913, "beta": 90.57}, "sites": [["Ba", "2a", 0, 0, 0], ["Ba", "4i", 0.3329, 0, 0.3345], ["Ti", "4i", 0.3378, 0, 0.8335], ["V", "2c", 0, 0, 0.5], ["O", "2b", 0, 0.5, 0], ["O", "4e", 0.25, 0.25, 0], ["O", "4i", 0.1544, 0, 0.6586], ["O", "8j", 0.0875, 0.2549, 0.3312]], "relaxed_in": "r²SCAN+U (U = 1.4 eV on Ti and 1 eV on V)", "starting_structure": "a calculated one from the Alexandria database"}, "values": {"band_gap_eV": 2.34, "gap_type": "direct", "least_direct_gap_eV": 2.34, "sizes_of_the_largest_moments_within_atomic_spheres_μB": {"V": 0.78}}, "ground_state": {"method": "r²SCAN+U", "program": "dft", "energy_above_hull_meV_per_atom": 29, "band_gap_eV": 1.02, "magnetic_order": "antiferromagnetic"}, "notes_on_the_results": {"notes": ["The remaining notes are on the crystal's structure and ground state.", "The crystal's relaxation began in space group P-3m1 with 15 atoms in the primitive cell, and didn't keep that symmetry.", "The lowest calculated mixture of competing phases rests on the fitted energy of V, with which that metal's compounds are usually off by 0.1 eV for each of its atoms, and seldom by over 0.3. Alloys and other metal-rich compounds of V are left out in r²SCAN+U, and one of them might lower the mixture."]}, "run_times": {"this_property": ["HSE06 single point with band energies (30 atoms, 24 k-points, bands at 5 k-points, spin-polarised): 2.4 min on 16 vCPUs (AMD EPYC)."]}}